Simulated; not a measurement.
{"material": "amorphous SiO₂/largely crystalline HfO₂ with an oxide layer of 50% W and 50% Zr", "family": "dipole layers between amorphous silica and largely crystalline hafnia", "design": {"dopant": "W", "codopant": "Zr", "share": 50}, "added_cations_1e14_per_cm2": {"W": 3.63, "Zr": 3.63}, "method": "Learned potentials made this structure. NEP89 quenched the two films, and PET-MAD relaxed them, and then, with every mass set to 25 u, melted the middle of the stack at 5000 K, held it at 3200 K for 4.5 ps, cooled it to 1400 K in 9 ps and then to 100 K, and relaxed it. r²SCAN at 500 eV (PAW, Γ point, dipole correction) then relaxed it for up to 12 steps, towards 0.12 eV/Å. Atoms tagged 0 stayed where the potentials put them, and those tagged 2 moved as one body. The undoped stacks' and crystalline oxides' values were calculated beforehand in the DFT code, with the same PAW files. A threshold shift is the vacuum step of a blank, which is the same stack with a layer of HfO₂, less this stack's.", "check_against_measurements": "This method missed its check: for six elements, differences between mean shifts were 0.32 V off, where 0.25 was allowed and predicting no change gives 0.44. That supports a large change's direction, and not its size. The other quantities are unchecked. No measured shift was compared for W. No measured shift was compared for Zr.", "limits": "There is no silicon channel, gate metal or fixed charge, and the layer was put at the interface by hand. The potentials have no explicit long-range electrostatics. PET-MAD's energies favour large dipoles more than r²SCAN's do, so it probably exaggerates differences between layers. The slab's free faces can set its gap. The melt's height is fixed by an assumed volume for each oxide, which the added thickness mostly repeats.", "note": "This is one small glass. Its step scatters from glass to glass by 0.6 to 1.2 V, depending on the layer, so only the mean of many is a prediction. A state's shares are as the DFT code divides it among the atoms, and another division would give other shares.", "zero_of_the_shifts": "The blank only adds HfO₂ to HfO₂, which should shift nothing, yet its vacuum step lies 0.26 ± 0.05 V from that of the stack with no layer, for an unknown cause. So the zero of these shifts is unsure by about that much, and those from the blank were mostly more negative than the measured ones. This layer's mean shift is negative from the blank and positive from the stack with no layer, so the calculation doesn't show which way it moves a threshold.", "threshold_shift_of_all_cells_V": {"mean": -0.053, "standard_error": 0.065, "cells": 128, "mean_from_the_stack_with_no_layer": 0.211}, "r2SCAN": {"vacuum_step_hafnia_less_silica_eV": -1.247, "slab_gap_eV": 3.156, "highest_filled_state_shares": {"O": 0.95, "Si": 0.0, "Hf": 0.04, "W": 0.0, "Zr": 0.0}, "lowest_empty_state_shares": {"O": 0.37, "Si": 0.0, "Hf": 0.04, "W": 0.57, "Zr": 0.02}, "threshold_shift_V": -0.393, "largest_force_left_eV_per_angstrom": 0.106, "dopants": {"W": {"effective_coordination_number": 4.52, "oxygen_bond_angstrom": 1.835, "share_of_its_oxygens_on_Si": 0.16, "share_of_its_oxygens_on_Hf": 0.68}, "Zr": {"effective_coordination_number": 4.64, "oxygen_bond_angstrom": 2.027, "share_of_its_oxygens_on_Si": 0.38, "share_of_its_oxygens_on_Hf": 0.44}}, "Si_O_Si_bridges": 42, "oxygens_on_one_Si": 12, "O_O_bonds": 0}, "HSE06_on_that_structure": {"vacuum_step_hafnia_less_silica_eV": -1.326, "slab_gap_eV": 4.258}, "structure_from_the_learned_potentials": {"cell_angstrom": [10.5, 10.5, 30.0], "elements": "O O Si O Si O Si O O O O Si O Si O O Si O O O O O O Si O O O O Si O O O Si Si Si O O Si O O Si O Si O O Si Si O O Si O Si Si O Si Si O O O O O O O O O O O Si O O Si Si O O Hf Hf O O O Hf Hf O O O O Hf Hf O Hf O Hf Hf O O O O O O O Hf Hf O O O O O O O O O Hf Hf O O O Hf Hf O O Hf O Hf O O O O Hf O Hf Hf O Hf Hf O O O O O Hf O Hf O O O O O O O O O W O O Zr O O Zr W O Zr W O O W O O O O O O Zr O", "tags": "0000110011101101010100000011000010000101101100111010111101000110010010101112212211121221222121112122111121111221121212222122211122211222121212211111111111111111111111111111", "positions_angstrom": [[2.664, 7.051, 7.532], [5.564, 3.476, 8.004], [6.219, 0.589, 7.034], [2.446, 10.055, 8.944], [4.748, 2.309, 11.408], [8.155, 0.299, 10.47], [6.163, 3.412, 6.503], [1.375, 8.033, 5.499], [7.51, 0.483, 14.614], [6.701, 6.972, 10.125], [6.949, 5.314, 12.834], [8.824, 4.387, 7.321], [2.298, 4.215, 11.902], [4.328, 2.98, 14.469], [7.292, 1.156, 8.146], [0.465, 6.506, 12.121], [5.41, 6.345, 6.01], [4.143, 7.37, 9.707], [6.736, 7.254, 5.7], [0.185, 10.41, 10.204], [0.376, 8.959, 7.751], [8.032, 5.595, 8.001], [9.531, 3.603, 8.561], [0.558, 3.048, 8.583], [3.46, 4.846, 8.582], [6.916, 9.828, 6.299], [5.07, 2.81, 12.955], [5.837, 1.376, 10.645], [0.179, 8.973, 6.152], [4.008, 6.889, 5.316], [3.392, 2.081, 8.604], [5.607, 4.732, 5.686], [1.893, 2.712, 11.482], [7.649, 8.38, 6.491], [3.836, 6.4, 8.459], [9.908, 4.815, 6.18], [5.872, 1.86, 6.036], [9.411, 10.182, 11.199], [5.21, 6.528, 7.608], [1.049, 8.013, 10.068], [8.692, 1.273, 13.902], [7.77, 8.082, 8.101], [5.502, 8.073, 10.296], [9.308, 6.641, 9.933], [9.162, 8.438, 5.853], [3.307, 0.58, 7.981], [7.942, 6.802, 9.08], [9.687, 7.109, 16.67], [1.003, 1.978, 12.587], [0.934, 4.253, 6.075], [3.23, 1.73, 11.407], [4.21, 3.451, 8.867], [6.782, 0.464, 9.681], [2.743, 9.521, 12.901], [1.007, 9.375, 9.196], [4.345, 9.25, 12.972], [0.987, 2.714, 5.453], [4.669, 3.59, 10.42], [1.383, 4.032, 7.604], [1.86, 5.415, 5.442], [4.829, 0.07, 7.73], [1.124, 2.877, 10.059], [10.246, 3.783, 17.023], [2.594, 0.757, 6.526], [7.766, 3.491, 6.522], [8.004, 2.689, 13.34], [0.278, 0.039, 5.646], [2.464, 6.873, 5.912], [5.024, 8.379, 11.805], [0.528, 1.597, 7.835], [10.327, 7.382, 10.956], [1.073, 1.298, 6.305], [8.053, 0.083, 19.65], [2.65, 6.788, 20.883], [8.797, 5.005, 20.522], [2.592, 8.646, 24.264], [1.122, 8.649, 22.87], [0.401, 4.659, 14.47], [9.093, 8.657, 22.663], [2.594, 1.644, 24.263], [8.962, 8.646, 20.47], [5.056, 10.39, 20.999], [1.895, 7.797, 16.654], [1.447, 10.397, 24.684], [10.207, 10.313, 21.018], [2.593, 5.142, 24.261], [0.01, 3.395, 23.148], [2.504, 3.161, 20.222], [7.847, 5.147, 24.248], [3.891, 6.895, 24.634], [5.256, 6.896, 23.158], [9.081, 1.731, 20.509], [3.89, 10.395, 24.639], [2.204, 5.266, 18.899], [2.871, 3.642, 14.517], [5.179, 7.04, 21.094], [9.093, 1.646, 22.666], [0.284, 9.301, 14.672], [1.125, 5.145, 22.865], [5.254, 10.396, 23.16], [3.607, 4.909, 20.49], [7.574, 5.671, 18.584], [2.482, 10.455, 20.999], [10.157, 5.311, 19.009], [3.839, 8.65, 22.678], [0.135, 1.676, 19.199], [10.285, 7.002, 20.988], [4.896, 3.326, 21.048], [1.974, 1.132, 15.045], [6.368, 8.647, 22.864], [5.257, 3.395, 23.158], [3.852, 1.56, 20.613], [3.246, 0.897, 18.805], [6.371, 1.644, 22.871], [10.29, 3.526, 20.984], [0.012, 6.896, 23.146], [3.821, 8.733, 20.59], [9.144, 6.899, 24.616], [6.7, 10.394, 24.682], [7.846, 8.648, 24.25], [9.096, 5.148, 22.663], [2.971, 0.906, 16.842], [1.446, 3.396, 24.684], [9.142, 10.399, 24.626], [3.843, 1.643, 22.677], [1.29, 10.384, 17.352], [0.12, 8.898, 16.541], [2.86, 6.75, 14.355], [7.848, 1.645, 24.254], [0.008, 10.399, 23.151], [3.891, 3.392, 24.634], [5.704, 10.349, 15.234], [1.213, 10.355, 19.441], [6.371, 5.147, 22.864], [6.701, 3.4, 24.679], [1.449, 6.894, 24.679], [10.389, 8.66, 18.99], [9.141, 3.398, 24.619], [1.233, 6.95, 19.501], [3.842, 5.142, 22.677], [0.996, 3.563, 18.803], [1.124, 1.647, 22.869], [6.702, 6.898, 24.677], [7.6, 8.288, 18.878], [9.924, 1.685, 14.839], [4.534, 1.677, 15.458], [5.485, 4.047, 15.002], [5.142, 0.108, 13.297], [5.106, 5.429, 19.194], [8.049, 4.828, 15.35], [6.22, 6.843, 19.495], [2.038, 2.76, 17.189], [6.316, 0.717, 17.39], [1.696, 5.463, 13.293], [9.02, 10.204, 17.031], [2.37, 8.623, 19.2], [0.896, 2.992, 15.417], [3.493, 7.756, 15.765], [7.894, 3.282, 20.179], [9.006, 5.406, 17.142], [7.45, 9.905, 17.786], [4.781, 8.478, 14.39], [6.055, 9.489, 9.681], [7.068, 4.137, 14.042], [3.903, 9.644, 16.32], [7.668, 6.823, 20.813], [4.478, 6.732, 16.681], [6.731, 8.908, 16.447], [9.463, 0.415, 12.677], [9.425, 8.614, 11.569], [1.203, 0.161, 13.545], [5.146, 8.218, 18.98]]}, "structure_after_r2SCAN": {"cell_angstrom": [10.5, 10.5, 30.0], "elements": "O O Si O Si O Si O O O O Si O Si O O Si O O O O O O Si O O O O Si O O O Si Si Si O O Si O O Si O Si O O Si Si O O Si O Si Si O Si Si O O O O O O O O O O O Si O O Si Si O O Hf Hf O O O Hf Hf O O O O Hf Hf O Hf O Hf Hf O O O O O O O Hf Hf O O O O O O O O O Hf Hf O O O Hf Hf O O Hf O Hf O O O O Hf O Hf Hf O Hf Hf O O O O O Hf O Hf O O O O O O O O O W O O Zr O O Zr W O Zr W O O W O O O O O O Zr O", "tags": "0000110011101101010100000011000010000101101100111010111101000110010010101112212211121221222121112122111121111221121212222122211122211222121212211111111111111111111111111111", "positions_angstrom": [[2.664, 7.051, 7.532], [5.564, 3.476, 8.004], [6.219, 0.589, 7.034], [2.446, 10.055, 8.944], [4.778, 2.286, 11.354], [8.156, 0.339, 10.532], [6.163, 3.412, 6.503], [1.375, 8.033, 5.499], [7.798, 0.478, 14.563], [6.732, 6.905, 10.088], [7.269, 5.322, 12.724], [8.824, 4.387, 7.321], [2.374, 4.313, 11.822], [4.629, 2.939, 14.381], [7.292, 1.156, 8.146], [0.459, 6.534, 12.137], [5.41, 6.345, 6.01], [4.165, 7.374, 9.7], [6.736, 7.254, 5.7], [0.194, 10.415, 10.164], [0.376, 8.959, 7.751], [8.032, 5.595, 8.001], [9.531, 3.603, 8.561], [0.558, 3.048, 8.583], [3.46, 4.846, 8.582], [6.916, 9.828, 6.299], [5.241, 2.73, 12.852], [5.784, 1.321, 10.543], [0.179, 8.973, 6.152], [4.008, 6.889, 5.316], [3.392, 2.081, 8.604], [5.607, 4.732, 5.686], [1.932, 2.8, 11.489], [7.649, 8.38, 6.491], [3.836, 6.4, 8.459], [9.908, 4.815, 6.18], [5.872, 1.86, 6.036], [9.446, 10.194, 11.184], [5.21, 6.528, 7.608], [1.072, 8.023, 10.083], [8.983, 1.285, 13.887], [7.77, 8.082, 8.101], [5.568, 8.033, 10.242], [9.354, 6.637, 9.901], [9.162, 8.438, 5.853], [3.307, 0.58, 7.981], [7.979, 6.795, 9.065], [10.109, 7.06, 16.492], [1.112, 2.141, 12.696], [0.934, 4.253, 6.075], [3.234, 1.764, 11.417], [4.21, 3.451, 8.867], [6.814, 0.437, 9.664], [3.011, 9.513, 12.817], [1.016, 9.367, 9.185], [4.598, 9.207, 12.928], [0.987, 2.714, 5.453], [4.692, 3.59, 10.406], [1.383, 4.032, 7.604], [1.86, 5.415, 5.442], [4.829, 0.07, 7.73], [1.118, 2.883, 10.075], [10.661, 3.669, 16.924], [2.594, 0.757, 6.526], [7.766, 3.491, 6.522], [8.3, 2.699, 13.312], [0.278, 0.039, 5.646], [2.464, 6.873, 5.912], [5.209, 8.292, 11.774], [0.528, 1.597, 7.835], [10.334, 7.391, 10.949], [1.073, 1.298, 6.305], [8.54, -0.012, 19.501], [3.2, 6.714, 20.654], [9.344, 4.932, 20.344], [3.148, 8.569, 24.069], [1.678, 8.572, 22.676], [0.686, 4.699, 14.488], [9.649, 8.58, 22.468], [3.15, 1.567, 24.068], [9.51, 8.556, 20.286], [5.597, 10.325, 20.8], [2.252, 7.679, 16.696], [2.002, 10.321, 24.49], [10.739, 10.229, 20.836], [3.149, 5.065, 24.066], [0.566, 3.319, 22.953], [3.031, 3.094, 20.058], [8.403, 5.071, 24.053], [4.447, 6.818, 24.439], [5.812, 6.82, 22.963], [9.589, 1.634, 20.322], [4.446, 10.318, 24.444], [2.734, 5.172, 18.707], [3.181, 3.61, 14.441], [5.722, 6.951, 20.903], [9.649, 1.57, 22.471], [0.673, 9.278, 14.564], [1.681, 5.068, 22.67], [5.81, 10.32, 22.966], [4.145, 4.837, 20.286], [8.102, 5.582, 18.433], [3.027, 10.395, 20.846], [10.69, 5.275, 18.828], [4.395, 8.574, 22.483], [0.642, 1.596, 19.042], [10.848, 6.945, 20.786], [5.437, 3.26, 20.848], [2.324, 1.085, 14.889], [6.924, 8.571, 22.67], [5.813, 3.319, 22.963], [4.384, 1.5, 20.425], [3.686, 0.847, 18.642], [6.927, 1.568, 22.676], [10.837, 3.46, 20.778], [0.568, 6.82, 22.952], [4.363, 8.676, 20.402], [9.7, 6.823, 24.421], [7.256, 10.318, 24.488], [8.402, 8.571, 24.055], [9.652, 5.072, 22.468], [3.348, 0.872, 16.696], [2.002, 3.32, 24.49], [9.698, 10.322, 24.431], [4.398, 1.566, 22.482], [1.701, 10.33, 17.202], [0.496, 8.858, 16.448], [3.083, 6.78, 14.273], [8.404, 1.569, 24.059], [0.564, 10.322, 22.956], [4.447, 3.315, 24.439], [6.038, 10.268, 15.151], [1.739, 10.296, 19.293], [6.927, 5.071, 22.669], [7.257, 3.323, 24.484], [2.005, 6.817, 24.484], [10.901, 8.602, 18.79], [9.697, 3.321, 24.424], [1.792, 6.889, 19.259], [4.398, 5.066, 22.483], [1.477, 3.505, 18.671], [1.68, 1.571, 22.674], [7.258, 6.822, 24.483], [8.143, 8.176, 18.698], [10.213, 1.636, 14.838], [4.887, 1.633, 15.36], [5.811, 4.003, 14.871], [5.443, 0.04, 13.227], [5.626, 5.385, 18.973], [8.383, 4.882, 15.252], [6.758, 6.77, 19.32], [2.451, 2.698, 17.028], [6.672, 0.62, 17.315], [1.829, 5.573, 13.227], [9.392, 10.153, 16.889], [2.904, 8.59, 19.046], [1.255, 2.941, 15.275], [3.807, 7.694, 15.708], [8.437, 3.209, 20.015], [9.5, 5.333, 16.975], [7.836, 9.819, 17.662], [5.068, 8.414, 14.316], [6.125, 9.447, 9.632], [7.402, 4.18, 13.965], [4.253, 9.558, 16.254], [8.197, 6.737, 20.65], [4.833, 6.622, 16.515], [7.121, 8.837, 16.309], [9.684, 0.42, 12.634], [9.404, 8.62, 11.52], [1.473, 0.17, 13.42], [5.708, 8.18, 18.802]]}, "run_times": ["melt and quench of 2 cells with the learned potential PET-MAD, 64 runs (172 atoms): 2,809 to 6,011 s each on 4 vCPUs (AMD EPYC, Intel Xeon).", "r²SCAN relaxation, 128 runs (172 atoms): 131 to 934 s each on 16 vCPUs (AMD EPYC, Intel Xeon).", "HSE06 single point, 4 runs (172 atoms): 763 to 1,164 s each on 16 vCPUs (Intel Xeon)."]}